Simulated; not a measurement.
{"formula": "Ca2CuO2F2", "space_group": "I4/mmm", "property": "Bader charges", "method": {"name": "r²SCAN+U (U = 3 eV on Cu), with Bader's analysis of the density", "program": "our DFT code", "known_error": "In our tests on over 100 crystals, our DFT code's and VASP's mean charges of an element differed by 0.01 e in the median, and by about 0.3 e at most, in perchlorates, where our DFT code's match a calculation with all the electrons."}, "notes": ["A Bader charge is not an oxidation state: in a salt it's usually smaller, and in an alloy it also counts how the atoms share the space.", "Our own script averages the atoms' charges, and gives any maximum of the density on a bond between two like atoms of a non-metal or metalloid to those atoms.", "The remaining notes are on the crystal's structure and ground state.", "In our tests on ten oxides and oxychlorides of divalent Cu, the gap in r²SCAN with a U missed measured ones by 0.4 eV on average, and was from 1.0 too narrow to 0.4 too wide.", "r²SCAN+U can choose the wrong magnetic order, or give one to a crystal that really has none."], "structure": {"cell": {"a": 3.848, "c": 11.754}, "sites": [["Ca", "4e", 0, 0, 0.3652], ["Cu", "2a", 0, 0, 0], ["O", "4c", 0, 0.5, 0], ["F", "4d", 0, 0.5, 0.25]], "relaxed_in": "r²SCAN+U (U = 3 eV on Cu)", "starting_structure": "a calculated one, made by putting other elements into a structure from the Materials Project or the Crystallography Open Database and relaxing it with the learned potential PET-OMat"}, "values": {"mean_charges_e": {"Ca": 1.64, "Cu": 1.05, "O": -1.31, "F": -0.86}, "mean_basin_volumes_Å3": {"Ca": 11.2, "Cu": 12.2, "O": 12.4, "F": 13.8}}, "ground_state": {"method": "r²SCAN+U", "program": "our DFT code", "energy_above_hull_meV_per_atom": 13, "magnetic_order": "antiferromagnetic"}, "run_times": {"this_property": ["Our DFT code, r²SCAN+U single point with Bader charges (14 atoms, 256 k-points, spin-polarised): 33 s on 16 vCPUs (AMD EPYC)."]}}